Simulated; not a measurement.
{"formula": "Mg16TaAl12", "space_group": "R3m", "property": "Bader charges", "method": {"name": "r²SCAN, with Bader's analysis of the density", "program": "our DFT code", "known_error": "In our tests on over 100 crystals, our DFT code's and VASP's mean charges of an element differed by 0.01 e in the median, and by about 0.3 e at most, in perchlorates, where our DFT code's match a calculation with all the electrons."}, "notes": ["Sites are numbered by element in the order of the structure's list, and are given only where an element's atoms differ by 0.05 e or more.", "A Bader charge is not an oxidation state: in a salt it's usually smaller, and in an alloy it also counts how the atoms share the space.", "Our own script averages the atoms' charges, and gives any maximum of the density on a bond between two like atoms of a non-metal or metalloid to those atoms.", "Electrons between the atoms, as in an electride, count as an atom's unless the density has a maximum there.", "The values leave out spin–orbit coupling."], "structure": {"cell": {"a": 14.883, "c": 8.705}, "sites": [["Mg", "3a", 0, 0, 0], ["Mg", "9b", 0.1073, 0.8927, 0.4859], ["Mg", "9b", 0.1124, 0.8876, 0.8745], ["Mg", "9b", 0.1975, 0.8025, 0.1108], ["Mg", "18c", 0.0332, 0.3607, 0.3546], ["Ta", "3a", 0, 0, 0.3592], ["Al", "9b", 0.212, 0.788, 0.5899], ["Al", "9b", 0.2732, 0.7268, 0.3403], ["Al", "18c", 0.0009, 0.1774, 0.1836]], "relaxed_in": "r²SCAN", "starting_structure": "a calculated one from the Alexandria database"}, "values": {"mean_charges_e": {"Mg": 1.38, "Ta": -0.57, "Al": -1.79}, "charges_of_unlike_sites_e": {"Mg1": 1.54, "Mg2": 1.48, "Mg3": 1.36, "Mg4": 1.37, "Mg5": 1.32, "Al1": -2.07, "Al2": -1.77, "Al3": -1.67}, "mean_basin_volumes_Å3": {"Mg": 8.0, "Ta": 27.6, "Al": 33.4}}, "ground_state": {"method": "r²SCAN", "program": "our DFT code", "energy_above_hull_meV_per_atom": 72, "magnetic_order": "none"}, "run_times": {"this_property": ["Our DFT code, r²SCAN single point with Bader charges (29 atoms, 6×6×6 k-mesh): 41 s on 16 vCPUs (Intel Xeon)."]}}